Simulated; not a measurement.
{"material": "LuNi2Si2", "structure_type": "space group I4/mmm", "space_group": "I4/mmm (139)", "method": "Plane-wave PAW DFT, on a perfect, fully ordered crystal. r²SCAN, PBEsol and RPBE each relaxed it at 0 K within its space group, and searched its primitive cell for a lower electronic or magnetic state. Each keeps its own lattice. The main method is r²SCAN, whose lattice and moments any further method takes, with no such search. Spin–orbit coupling is left out unless it's named. Each film or square line is a flawless single crystal at 295 K, with the bulk's bands, and with walls that are assumed to scatter every electron diffusely. Grain boundaries, liners, surface states and confinement are left out, so the narrowest widths only show that model's limit. It's solved in the relaxation-time approximation, in which each state takes the transport time of the nearest patch of the Fermi surface in the bulk's full Boltzmann solution for scattering by phonons. A mean is over 192 evenly spread orientations, as for long grains in series.", "lab_check": "This model passed its lab check on elemental metals' films. With diffuse faces the main method differed from 16 measured rises in resistivity of thin single-crystal films, of 6 elemental metals and nearly all from one laboratory, by 39% on average (12 too low), where our limit for passing is 50%, and gave about half of the one magnet's. It differed from 12 less certain values by a factor of 1.5 on average. An earlier study of this model missed a stricter limit on more films. Lines are unchecked. No compound has a firm check.", "conventional_cell_by_method": {"r²SCAN": {"a_A": 3.8829, "c_A": 9.4538}, "PBEsol": {"a_A": 3.8623, "c_A": 9.4361}, "RPBE": {"a_A": 3.9474, "c_A": 9.5914}}, "primitive_cell_in_r²SCAN": {"vectors_A": [[-1.9415, 1.9415, 4.7269], [1.9415, -1.9415, 4.7269], [1.9415, 1.9415, -4.7269]], "fractional_sites": [["Lu", 0.0, 0.0, 0.0], ["Ni", 0.75, 0.25, 0.5], ["Ni", 0.25, 0.75, 0.5], ["Si", 0.3747, 0.3747, 0.0], ["Si", 0.6253, 0.6253, 0.0]]}, "largest_difference_from_a_fuller_solution_on_the_Cartesian_axes_at_5_to_20_nm_percent": {"r²SCAN": 1.4, "PBEsol": 1.2, "RPBE": 1.3, "r²SCAN with spin–orbit coupling": 1.2}, "widths_nm": [2, 3, 4, 5, 7, 10, 15, 20, 30, 50], "mean_resistivity_uohm_cm": {"r²SCAN": {"bulk": 17.5, "film": [42.0, 34.5, 30.5, 28.0, 25.1, 22.8, 20.9, 20.0, 19.1, 18.4], "line": [68.7, 52.0, 43.5, 38.4, 32.4, 27.8, 24.2, 22.5, 20.7, 19.4]}, "PBEsol": {"bulk": 16.9, "film": [40.8, 33.5, 29.6, 27.2, 24.3, 22.1, 20.3, 19.4, 18.5, 17.8], "line": [67.1, 50.7, 42.4, 37.3, 31.4, 27.0, 23.5, 21.8, 20.1, 18.7]}, "RPBE": {"bulk": 18.2, "film": [43.4, 35.7, 31.6, 29.0, 26.0, 23.6, 21.7, 20.8, 19.9, 19.2], "line": [71.1, 53.8, 45.0, 39.6, 33.5, 28.8, 25.1, 23.3, 21.5, 20.1]}, "r²SCAN with spin–orbit coupling": {"bulk": 17.8, "film": [42.4, 34.9, 30.9, 28.4, 25.4, 23.1, 21.3, 20.3, 19.4, 18.8], "line": [69.3, 52.5, 43.9, 38.7, 32.7, 28.1, 24.6, 22.8, 21.0, 19.7]}}, "least_and_most_of_the_orientations_tried_in_r²SCAN_uohm_cm": {"film": {"5 nm": [17.2, 34.4], "10 nm": [14.3, 27.3], "20 nm": [12.8, 23.8]}, "line": {"5 nm": [22.8, 47.7], "10 nm": [17.1, 33.8], "20 nm": [14.2, 26.9]}}, "by_top_face_in_r²SCAN_uohm_cm": {"(001), with the current along [100]": {"film": {"5 nm": 32.3, "10 nm": 26.8, "20 nm": 23.7}, "line": {"5 nm": 47.2, "10 nm": 33.6, "20 nm": 26.8}}, "(001), with the current at right angles to [100]": {"film": {"5 nm": 32.3, "10 nm": 26.8, "20 nm": 23.7}, "line": {"5 nm": 47.2, "10 nm": 33.6, "20 nm": 26.8}}, "(100), with the current along [010]": {"film": {"5 nm": 33.8, "10 nm": 27.0, "20 nm": 23.6}, "line": {"5 nm": 47.2, "10 nm": 33.6, "20 nm": 26.8}}, "(100), with the current at right angles to [010]": {"film": {"5 nm": 17.2, "10 nm": 14.3, "20 nm": 12.8}, "line": {"5 nm": 22.8, "10 nm": 17.1, "20 nm": 14.2}}, "(110), with the current along [1-11]": {"film": {"5 nm": 20.4, "10 nm": 17.1, "20 nm": 15.4}, "line": {"5 nm": 29.2, "10 nm": 21.3, "20 nm": 17.4}}, "(110), with the current at right angles to [1-11]": {"film": {"5 nm": 26.6, "10 nm": 22.5, "20 nm": 20.3}, "line": {"5 nm": 40.1, "10 nm": 29.0, "20 nm": 23.4}}, "(101), with the current along [010]": {"film": {"5 nm": 34.4, "10 nm": 27.3, "20 nm": 23.7}, "line": {"5 nm": 47.7, "10 nm": 33.8, "20 nm": 26.9}}, "(101), with the current at right angles to [010]": {"film": {"5 nm": 20.2, "10 nm": 16.4, "20 nm": 14.5}, "line": {"5 nm": 26.7, "10 nm": 19.6, "20 nm": 16.1}}, "(111), with the current along [1-10]": {"film": {"5 nm": 30.0, "10 nm": 25.4, "20 nm": 22.9}, "line": {"5 nm": 41.2, "10 nm": 31.2, "20 nm": 25.9}}, "(111), with the current at right angles to [1-10]": {"film": {"5 nm": 18.9, "10 nm": 15.5, "20 nm": 13.7}, "line": {"5 nm": 25.0, "10 nm": 18.5, "20 nm": 15.2}}}, "mean_resistivity_of_a_10_nm_line": {"range_across_methods_as_percent_of_their_mean": 6.4, "over_copper's_in_the_same_functional": {"r²SCAN": 3.42, "PBEsol": 3.36, "RPBE": 3.31, "r²SCAN with spin–orbit coupling": 3.47}}, "mean_resistivity_of_a_5_nm_line": {"range_across_methods_as_percent_of_their_mean": 6.1, "over_copper's_in_the_same_functional": {"r²SCAN": 2.64, "PBEsol": 2.6, "RPBE": 2.57, "r²SCAN with spin–orbit coupling": 2.67}}, "run_times": ["r²SCAN relaxation of the crystal, with a search for lower electronic states, in the DFT code (5 atoms): 615 s on 32 vCPUs (Intel Xeon).", "PBEsol relaxation of the crystal, with a search for lower electronic states, in the DFT code (5 atoms): 154 s on 32 vCPUs (AMD EPYC).", "RPBE relaxation of the crystal, with a search for lower electronic states, in the DFT code (5 atoms): 134 s on 32 vCPUs (AMD EPYC).", "r²SCAN phonons and phonon-limited resistivity, in the DFT code (5 atoms): 3,221 s on 32 vCPUs (AMD EPYC 9755).", "PBEsol phonons and phonon-limited resistivity, in the DFT code (5 atoms): 119 s on one H100.", "RPBE phonons and phonon-limited resistivity, in the DFT code (5 atoms): 795 s on 32 vCPUs (AMD EPYC).", "r²SCAN with spin–orbit coupling phonons and phonon-limited resistivity, in the DFT code (5 atoms): 26,507 s on 32 vCPUs (Intel Xeon)."]}